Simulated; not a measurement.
{"formula": "BeCdGe2P4", "space_group": "I-4", "property": "point defect", "of": {"defect": "Sb on Ge's site", "site": ["Ge", "2b", 0, 0, 0.5]}, "method": {"name": "r²SCAN supercell at one k-point, searched from several starting structures in PBEsol, corrected for its size, and set against HSE06's band edges", "program": "VASP 6.6.1, with our DFT code for the band edges and the permittivity, and pydefect 0.10.1 for the correction"}, "notes": ["Charges from +1 to −1 were calculated, in a supercell of 48 atoms whose images lie 10.1 Å apart. There, at one mean-value k-point, away from Γ, VASP relaxed eleven defect structures with PBEsol, and then, with r²SCAN, the best at each charge that the defect held. A relaxation stops, often at its first step in the second functional, once it is predicted to gain under 4 meV more in the first or 8 meV in the second, and that gain is counted. One that runs out of steps may have up to 50 meV left. The size correction (after Kumagai and Oba) uses a static permittivity of 12.0 to 12.4 by axis. Of two sites it is on the one that is lowest at a charge of +1, by 0.06 eV in PBEsol. Its other charges were started only there, and on another site its levels may differ.", "Only the nearest neighbours are listed, so longer bonds may be left out.", "The remaining notes are on the crystal's structure and ground state.", "The gap in r²SCAN is typically 20 to 30% too narrow, by our tests."], "caution": "Some of these results are doubtful; see the notes after them.", "structure": {"cell": {"a": 5.444, "c": 10.735}, "sites": [["Be", "2a", 0, 0, 0], ["Cd", "2c", 0, 0.5, 0.25], ["Ge", "2b", 0, 0, 0.5], ["Ge", "2d", 0, 0.5, 0.75], ["P", "8g", 0.2247, 0.2538, 0.8854]], "relaxed_in": "r²SCAN", "starting_structure": "a calculated one from the Open Quantum Materials Database"}, "values": {"host_band_gap_eV": 1.72, "stable_charges": [1, 0, -1], "transition_levels": [{"charges": "+1/0", "above_valence_band_eV": 1.11, "below_conduction_band_eV": 0.61}, {"charges": "0/-1", "above_valence_band_eV": 1.43, "below_conduction_band_eV": 0.29}], "formation_energy_with_fermi_level_at_valence_band_top_eV": {"+1": 0.33, "0": 1.43, "-1": 2.87}, "formation_energy_with_fermi_level_in_mid_gap_eV": 1.18, "growth_for_these_energies": {"favours_the_defect": "most", "chemical_potentials_from_elements_at_0_K_eV": {"Sb": 0.0, "Ge": -0.07}, "in_equilibrium_with": ["the phases into which the crystal would decompose, in its place", "elemental Sb", "solid CdGeP₂ from the Materials Project", "solid CdP₂ from the Materials Project"]}, "unpaired_electrons": {"+1": 0, "0": 1, "-1": 0}, "capture_of_a_carrier": {"charge_before": 0, "captures": "hole", "zero_phonon_line_eV": 1.11, "relaxation_energy_eV": 0.26, "mean_phonon_energy_meV": 34, "huang_rhys_factor": 7.5, "classical_barrier_to_nonradiative_capture_eV": 0.7, "emission_peak_if_radiative_eV": 0.85, "emission_width_at_300_K_eV": 0.29}}, "ground_state": {"method": "r²SCAN", "program": "our DFT code", "energy_above_hull_meV_per_atom": 44, "magnetic_order": "none"}, "notes_on_the_results": {"notes": ["Aligned by the mean electrostatic potential, HSE06's valence-band top lies 0.28 eV below r²SCAN's, and its conduction-band bottom 0.18 eV above r²SCAN's, whose gap is 1.26 eV with the supercell's settings. Unless it is said below, a deep level stays put while those edges move, so its depth changes by that edge's shift.", "At a charge of +1, it has 4 P at 2.51 Å, where Ge had 4 P at 2.36 Å. At a charge of 0, with one unpaired electron and 61% of the atoms' spin on two P and one Sb, it has 4 P at 2.55 to 2.58 Å, where Ge had 4 P at 2.36 Å. At a charge of −1, it has 4 P at 2.59 to 2.66 Å, where Ge had 4 P at 2.36 Å, and lies 0.3 Å off the site.", "These energies put the crystal 44 meV per atom above its competing phases of other formulas, so it is taken as level with them, which narrows the chemical potentials' range or fixes them.", "At a charge of 0 the defect can capture a hole from the valence-band top, which frees 1.11 eV. The atoms then move, by 2.3 amu^½ Å in mass-weighted distance, and give 0.26 eV to phonons, so the emission peaks at 0.85 eV. Of that relaxation, 0.02 eV is the correction for the cell's size, mostly for the ions' polarisation beyond it. The motion and its forces are only those within the cell. By the forces that set off that motion, the phonons' mean energy is 34 meV, and so the Huang–Rhys factor is 7.5. That makes the band 0.22 eV wide at half its height in the cold, and 0.29 eV at 300 K. The two states' parabolas cross 0.70 eV up, which is the classical barrier to capture without light. Any error in HSE06's gap passes into these energies. Stiff modes rule the phonons' mean energy, so the Huang–Rhys factor is a lower bound. In our tests in GaN, this method's emission peaks were 0.15 to 0.9 eV too low."], "on_the_method": {"known_error": "Twenty donors' levels were 0.15 eV from measured ones on average, but the seven deeper than 0.1 eV were 0.4 off and the worst 1.4; formation energies were 0.5 eV off for Schottky and Frenkel pairs, nearly all in halides, and a like calculation of neutral oxygen vacancies was 0.8 eV off."}}, "run_times": {"this_property": ["Our DFT code, r²SCAN single point (8 atoms, 75 k-points): 9 s on 4 vCPUs (Intel Xeon Platinum 8259CL).", "Our DFT code, HSE06 single point with band energies (8 atoms, 5×5×5 k-mesh, bands at 4 k-points): 77 s on 16 vCPUs (Intel Xeon).", "Our DFT code, r²SCAN single point with band energies (8 atoms, 128 k-points, bands at 4 k-points): 9 s on 4 vCPUs (Intel Xeon).", "Our DFT code, r²SCAN DFPT Γ-point phonons, permittivity and Born charges with their ground state (8 atoms, 5×5×5 k-mesh, further k-points of its own for the field's response): 23 s on 16 vCPUs (AMD EPYC).", "pydefect, finite-size charge corrections, 12 runs: 1 to 2 s each on 4 vCPUs (AMD EPYC), summing to 23 s.", "Its runs, timed or not, include those on the perfect crystal, and any on an element, but not those behind its hull of competing phases."]}}